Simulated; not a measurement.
{"formula": "La2CuAu3", "space_group": "Pmm2", "property": "electric field gradients and quadrupole couplings", "method": {"name": "r²SCAN", "program": "dft", "known_error": "These runs use's own PAW data, which differ from the ground state's."}, "notes": ["The gradients are for atoms at rest. Vzz is the tensor's principal value of largest size. A coupling is the size of eQVzz/h, for the isotope's tabulated quadrupole moment Q (Stone, IAEA, INDC(NDS)-0833, 2021). A site's number counts its element's sites in the structure's order.", "Spin–orbit coupling is left out, which can move the gradients at and beside Au. In our tests it moved some heavy elements' by next to nothing, and Bi's in Bi₂Se₃ by over half."], "caution": "Some of these results are doubtful; see the notes after them.", "values": {"sites": {"La1": {"Vzz_1e21_V_per_m2": -1.8, "asymmetry": 0.0, "isotope": "139La", "quadrupole_coupling_size_MHz": 8.98, "highest_NQR_line_MHz": 1.92}, "La2": {"Vzz_1e21_V_per_m2": 0.92, "asymmetry": 0.01, "isotope": "139La", "quadrupole_coupling_size_MHz": 4.58, "highest_NQR_line_MHz": 0.981}, "Cu": {"Vzz_1e21_V_per_m2": 7.34, "asymmetry": 0.07, "isotope": "63Cu", "quadrupole_coupling_size_MHz": 39.0, "highest_NQR_line_MHz": 19.5}, "Au1": {"Vzz_1e21_V_per_m2": 32.8, "asymmetry": 0.33, "Vzz_axis": "along a", "isotope": "197Au", "quadrupole_coupling_size_MHz": 434, "highest_NQR_line_MHz": 221}, "Au2": {"Vzz_1e21_V_per_m2": 33.5, "asymmetry": 0.17, "Vzz_axis": "along a", "isotope": "197Au", "quadrupole_coupling_size_MHz": 443, "highest_NQR_line_MHz": 223}, "Au3": {"Vzz_1e21_V_per_m2": 32.0, "asymmetry": 0.25, "Vzz_axis": "along a", "isotope": "197Au", "quadrupole_coupling_size_MHz": 423, "highest_NQR_line_MHz": 214}}}, "structure": {"cell": {"a": 3.819, "b": 4.582, "c": 8.077}, "sites": [["La", "1a", 0, 0, 0], ["La", "1b", 0, 0.5, 0.4958], ["Cu", "1c", 0.5, 0, 0.3246], ["Au", "1c", 0.5, 0, 0.6426], ["Au", "1d", 0.5, 0.5, 0.1808], ["Au", "1d", 0.5, 0.5, 0.837]], "relaxed_in": "r²SCAN", "starting_structure": "a calculated one from the Open Quantum Materials Database"}, "ground_state": {"method": "r²SCAN", "program": "dft", "energy_above_hull_meV_per_atom": 0, "magnetic_order": "none"}, "notes_on_the_results": {"notes": ["By Löwdin's projections in the DFT code, Au1's d orbitals hold 9.65 electrons, and dxy + dx²−y² − (dxz + dyz)/2 − dz² is −0.02, with z along the axis of Vzz; Au2's d orbitals hold 9.64 electrons, and dxy + dx²−y² − (dxz + dyz)/2 − dz² is −0.02, with z along the axis of Vzz; Au3's d orbitals hold 9.65 electrons, and dxy + dx²−y² − (dxz + dyz)/2 − dz² is −0.02, with z along the axis of Vzz. These counts move charge from anions to cations, so they compare only between sites with like neighbours, and to about 0.03 electron. A positive imbalance makes Vzz more positive, but uneven p orbitals, which aren't counted, often outweigh it.", "The gradient at Au1, Au2 and Au3 is less sure than the known error says. Those of linear gold(I) were 11 to 38% too small, and those of square-planar gold(III) up to 1.9 mm/s off, most of all where the measured one is near zero.", "At La1, La2 and Cu, a coarser mesh of k-points may change the gradient by up to a quarter, or by 0.04 × 10²¹ V/m² where it is small."]}, "run_times": {"this_property": ["r²SCAN single point with electric field gradients (6 atoms, 2,730 k-points): 3.2 min on 4 vCPUs (Intel Xeon).", "r²SCAN single point with electric field gradients on a coarser k-mesh as a check (6 atoms, 1,320 k-points): 35 s on 4 vCPUs (Intel Xeon).", "r²SCAN single point (6 atoms, 630 k-points): 45 s on 4 vCPUs (AMD EPYC).", "Together these used 18 vCPU-minutes."]}}